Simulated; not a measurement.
{"formula": "VP2O7", "space_group": "P-1", "property": "electric field gradients and quadrupole couplings", "method": {"name": "r²SCAN+U (U = 1 eV on V)", "program": "dft", "known_error": "In our tests on 74 crystals, none a known magnet or with a U, 83 quadrupole couplings lay typically 10% from the measured ones, but small ones can be far off, and in four salts with nearly degenerate d orbitals Fe's Mössbauer splittings were mostly 1.6 to 3 times too large."}, "notes": ["The gradients are for atoms at rest. Vzz is the tensor's principal value of largest size. A coupling is the size of eQVzz/h, for the isotope's tabulated quadrupole moment Q (Stone, IAEA, INDC(NDS)-0833, 2021). A site's number counts its element's sites in the structure's order.", "The gradients are those of the magnetic state, whose order, uneven filling of the orbitals or slight distortion can give a site a gradient or an asymmetry that the structure's symmetry forbids. Where it makes a site's atoms differ, the largest is given. An NQR line leaves out the hyperfine field of that order, which would split it.", "The remaining notes are on the crystal's structure and ground state.", "r²SCAN+U can choose the wrong magnetic order, or give one to a crystal that really has none.", "A U can give moments to a compound with one d electron that really has none, as it does the metal SrVO₃, and VO₂, whose ions really pair."], "caution": "The crystal's structure or ground state is in some doubt; see the notes after the results.", "structure": {"cell": {"a": 5.112, "b": 6.616, "c": 7.929, "alpha": 69.7, "beta": 87.49, "gamma": 88.11}, "sites": [["V", "2i", 0.2372, 0.2013, 0.2295], ["P", "2i", 0.2411, 0.1068, 0.6708], ["P", "2i", 0.2849, 0.4678, 0.8022], ["O", "2i", 0.0371, 0.9485, 0.2567], ["O", "2i", 0.0881, 0.6498, 0.7408], ["O", "2i", 0.2031, 0.2966, 0.9829], ["O", "2i", 0.2735, 0.1185, 0.4754], ["O", "2i", 0.2843, 0.3484, 0.6587], ["O", "2i", 0.4378, 0.461, 0.1981], ["O", "2i", 0.447, 0.9631, 0.7866]], "relaxed_in": "r²SCAN+U (U = 1 eV on V)", "starting_structure": "a calculated one from the Alexandria database"}, "values": {"sites": {"V": {"Vzz_1e21_V_per_m2": 6.89, "asymmetry": 0.18, "Vzz_axis": "towards a neighbouring O", "isotope": "51V", "quadrupole_coupling_size_MHz": 8.66, "highest_NQR_line_MHz": 1.85}, "P1": {"Vzz_1e21_V_per_m2": 4.14, "asymmetry": 0.78}, "P2": {"Vzz_1e21_V_per_m2": 4.26, "asymmetry": 0.6}, "O1": {"Vzz_1e21_V_per_m2": 9.2, "asymmetry": 0.2, "isotope": "17O", "quadrupole_coupling_size_MHz": 5.69, "highest_NQR_line_MHz": 1.69}, "O2": {"Vzz_1e21_V_per_m2": 10.6, "asymmetry": 0.23, "isotope": "17O", "quadrupole_coupling_size_MHz": 6.53, "highest_NQR_line_MHz": 1.94}, "O3": {"Vzz_1e21_V_per_m2": 9.42, "asymmetry": 0.1, "isotope": "17O", "quadrupole_coupling_size_MHz": 5.83, "highest_NQR_line_MHz": 1.75}, "O4": {"Vzz_1e21_V_per_m2": 10.1, "asymmetry": 0.01, "isotope": "17O", "quadrupole_coupling_size_MHz": 6.25, "highest_NQR_line_MHz": 1.88}, "O5": {"Vzz_1e21_V_per_m2": 13.9, "asymmetry": 0.42, "isotope": "17O", "quadrupole_coupling_size_MHz": 8.59, "highest_NQR_line_MHz": 2.49}, "O6": {"Vzz_1e21_V_per_m2": 9.97, "asymmetry": 0.1, "isotope": "17O", "quadrupole_coupling_size_MHz": 6.17, "highest_NQR_line_MHz": 1.85}, "O7": {"Vzz_1e21_V_per_m2": 10.2, "asymmetry": 0.41, "isotope": "17O", "quadrupole_coupling_size_MHz": 6.31, "highest_NQR_line_MHz": 1.84}}}, "ground_state": {"method": "r²SCAN+U", "program": "dft", "energy_above_hull_meV_per_atom": 0, "magnetic_order": "antiferromagnetic", "kind_of_order_is_decided_in_this_method": false}, "notes_on_the_results": {"notes": ["By Löwdin's projections, V's d orbitals hold 3.02 electrons, and dxy + dx²−y² − (dxz + dyz)/2 − dz² is +0.62, with z along the axis of Vzz. These counts move charge from anions to cations, so they compare only between sites with like neighbours, and to about 0.03 electron. A positive imbalance makes Vzz more positive, but uneven p orbitals, which aren't counted, often outweigh it.", "The remaining notes are on the crystal's structure and ground state.", "The magnetic order is undecided, since the lowest states are too close to rank with confidence.", "The gap depends on the order: in r²SCAN+U and on the same k-points, another state, with a net moment of 1.0 μB per formula unit, has a gap that is 0.29 eV narrower.", "The electrons with a U may settle in several states, and this is the lowest that a search found in this cell."]}, "run_times": {"this_property": ["r²SCAN+U single point with electric field gradients (40 atoms, 80 k-points, spin-polarised): 1.7 min on 16 vCPUs (AMD EPYC).", "r²SCAN+U single point (40 atoms, 80 k-points, spin-polarised): 1.9 min on 16 vCPUs (AMD EPYC).", "Together these used 56 vCPU-minutes."]}}